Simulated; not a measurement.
{"formula": "Sr3BiN", "space_group": "Pm-3m", "property": "quasiparticle band gap", "method": {"name": "G₀W₀ from r²SCAN, without phonons or spin–orbit coupling, but for the values that name the coupling", "program": "dft", "known_error": "In our tests on nine simple compounds of Tl, Pb or Bi, G₀W₀ from r²SCAN was 0.3 eV too wide on average with spin–orbit coupling."}, "notes": ["For the gap with spin–orbit coupling, each band edge is moved as the coupling moves it in r²SCAN.", "The DFT code gives the quasiparticle levels, and our own scripts extrapolate them in plane waves and k-points and interpolate them onto a denser mesh of k-points.", "The remaining notes are on the crystal's structure and ground state.", "The ground state's two gaps alone don't show whether spin–orbit coupling has inverted the bands."], "caution": "The crystal's structure or ground state is in some doubt; see the notes after the results.", "structure": {"cell": {"a": 5.199}, "sites": [["Sr", "3c", 0, 0.5, 0.5], ["Bi", "1a", 0, 0, 0], ["N", "1b", 0.5, 0.5, 0.5]], "relaxed_in": "r²SCAN+rVV10", "starting_structure": "a calculated one from the Materials Project"}, "values": {"band_gap_eV": 1.09, "gap_type": "direct", "valence_top_at": "Γ", "conduction_bottom_at": "Γ", "least_direct_gap_eV": 1.09, "numerical_error_eV": 0.06, "quasiparticle_weight_at_valence_top": 0.73, "quasiparticle_weight_at_conduction_bottom": 0.78, "gap_between_the_same_states_in_r²SCAN_eV": 0.57, "gap_between_the_same_states_with_bare_exchange_eV": 6.3, "band_gap_with_spin_orbit_eV": 0.88, "least_direct_gap_with_spin_orbit_eV": 0.88}, "measured": ["Measured: band gap 0.89 eV (powder, diffuse reflectance).", "Measured: optical gap 0.89 eV (at an unstated temperature, by diffuse reflectance, on a powder)."], "ground_state": {"method": "r²SCAN+rVV10", "program": "dft", "energy_above_hull_meV_per_atom": 0, "band_gap_eV": 0.54, "band_gap_with_spin_orbit_eV": 0.33, "magnetic_order": "none"}, "notes_on_the_results": {"notes": ["G₀W₀ starts from r²SCAN without rVV10, whose gap on this structure is 0.57 eV.", "On 256 k-points, with the screening and the empty bands cut off at 100 eV, G₀W₀'s gap is an unconverged 0.67 eV. Extrapolating the mesh, from 125 and 256 points, changes that by +0.01 eV. Extrapolating the basis, by runs with harder PAW files and cutoffs of up to 400 eV on a coarser mesh, and by a remainder that is fitted to higher cutoffs in small cells, changes it by +0.41 eV. The numerical error is about ±0.06 eV, mostly from the basis.", "With the coupling, r²SCAN's least direct gap is 0.36 eV. Its bands are taken not to be inverted, since the states on the gap's two sides don't exchange their weights on the elements.", "The remaining notes are on the crystal's structure and ground state.", "Learned potentials relaxed some other structures of this formula and put them higher, and DFT didn't calculate them, so one may still be lower."]}, "run_times": {"this_property": ["G₀W₀@r²SCAN quasiparticle energies with their ground state, 5 runs (5 atoms): from 8 s (4 k-points, 344 bands, 100 eV screening cutoff) to 37 s (4 k-points, 1,366 bands, 260 eV screening cutoff) on 4 vCPUs, summing to 1.9 min.", "G₀W₀@r²SCAN quasiparticle energies with their ground state, 2 runs (5 atoms): 19 s (4 k-points, 2,581 bands, 400 eV screening cutoff) and 32 s (256 k-points, 344 bands, 100 eV screening cutoff) on 16 vCPUs (AMD EPYC).", "r²SCAN+rVV10 single point with band energies (5 atoms, 256 k-points, bands at 22 k-points): 7 s on 4 vCPUs (AMD EPYC).", "r²SCAN single point, 2 runs (5 atoms): 5 s (54 k-points) and 6 s (256 k-points) on 4 vCPUs (AMD EPYC).", "r²SCAN single point with band energies, 3 runs (5 atoms): from 5 s (256 k-points, bands at 2 k-points) to 10 s (256 k-points, bands at 44 k-points) on 4 vCPUs (AMD EPYC), summing to 22 s.", "r²SCAN+SOC single point with band energies, 2 runs (5 atoms, 108 k-points): 10 s (with a search for the band edges over many further k-points) and 14 s (bands at 6 k-points) on 4 vCPUs.", "Together these used 26 vCPU-minutes."]}}